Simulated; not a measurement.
{"formula": "MgZn2N2", "space_group": "P-3m1", "property": "point defect", "of": {"defect": "Li on Mg's site"}, "method": {"name": "HSE06 supercell at one k-point, with the atoms held where r²SCAN left them after a search in PBEsol, and corrected for its size", "program": "VASP 6.6.1, with our DFT code for the band gap and the permittivities, and pydefect 0.10.1 for the correction"}, "notes": ["Charges from +1 to −1 were calculated, in a supercell of 90 atoms whose images lie 9.9 Å apart. There, at one mean-value k-point, away from Γ, VASP relaxed seven defect structures with PBEsol, and then, with r²SCAN, the best at each charge that the defect held. A relaxation stops, often at its first step in the second functional, once it is predicted to gain under 4 meV more in the first or 8 meV in the second, and that gain is counted. One that runs out of steps may have up to 50 meV left. The size correction (after Kumagai and Oba) uses a static permittivity of 18 to 59 by axis.", "Only the nearest neighbours are listed, so longer bonds may be left out.", "A shallow level's depth isn't the hybrid's own, since the model takes its mass and permittivity from the study in r²SCAN."], "caution": "Some of these results are doubtful; see the notes after them.", "values": {"host_band_gap_eV": 1.45, "stable_charges": [0, -1], "transition_levels": [{"charges": "0/-1", "above_valence_band_eV": 0.01, "below_conduction_band_eV": 1.44, "kind": "shallow acceptor"}]}, "structure": {"cell": {"a": 3.309, "c": 5.73}, "sites": [["Mg", "1a", 0, 0, 0], ["Zn", "2d", "1/3", "2/3", 0.3476], ["N", "2d", "1/3", "2/3", 0.7665]], "relaxed_in": "r²SCAN", "starting_structure": "a calculated one from the Alexandria database"}, "ground_state": {"method": "r²SCAN", "program": "our DFT code", "energy_above_hull_meV_per_atom": 30, "magnetic_order": "none"}, "notes_on_the_results": {"notes": ["VASP then ran HSE06 on two of the defect's structures and on the perfect cell, with the atoms held. Those are the states that were stable in r²SCAN or might become so, and the hybrid hasn't tested any other charge. The valence-band top is the perfect cell's highest level, moved by r²SCAN's step from its k-point to the true top, and the gap of 1.5 eV is HSE06's by our DFT code.", "As the Fermi level rises through the gap, the defect's charge goes from 0 to −1. (0/−1) is shallow: no deeper state of its hole was found, and a hydrogen-like model with a calculated band mass of 0.76 free-electron masses binds it by roughly 0.015 eV. No positive state was found to be stable in the gap.", "Counting from the valence-band top, the study from r²SCAN's energies, in the same gap, has (0/−1) shallow, about 0.015 eV from the valence-band top by a hydrogen-like model.", "At a charge of −1, it has 6 N at 2.41 to 2.43 Å and 6 Zn at 2.61 Å, where Mg had 6 N at 2.33 Å and 6 Zn at 2.76 Å.", "In HSE06 some of the charge is in a band at a charge of 0, so that state is left out.", "These further numbers aren't settled. A state at a charge of 0 isn't counted, since some of the charge is in a band. If it is counted, then by HSE06's own states, at 0 and −1, (0/−1) lies 0.08 eV above the valence-band top. The energy of so spread a hole depends on the cell. At its one k-point, the perfect crystal's highest filled level lies 0.15 eV below the valence-band top, and the hole gains up to 0.13 eV by exchange with itself.", "The remaining notes are on the crystal's structure and ground state.", "At its size, the gap in r²SCAN is typically 20 to 40% too narrow, by our tests, and can be under half the real one."], "on_the_method": {"known_error": "Only two deep acceptors' levels were checked, which were 0.06 and 0.13 eV deeper than measured."}}, "run_times": {"this_property": ["Our DFT code, r²SCAN single point (5 atoms, 196 k-points): 4 s on 4 vCPUs (AMD EPYC).", "Our DFT code, HSE06 single point (5 atoms, 320 k-points): 12 s on 16 vCPUs (AMD EPYC).", "Our DFT code, r²SCAN single point with band energies (5 atoms, 375 k-points, bands at 4 k-points): 5 s on 4 vCPUs (AMD EPYC).", "Our DFT code, r²SCAN DFPT Γ-point phonons, permittivity and Born charges with their ground state (5 atoms, 847 k-points, further k-points of its own for the field's response): 34 s on 4 vCPUs (Intel Xeon 6975P-C).", "pydefect, finite-size charge corrections, 8 runs: 2 to 3 s each on 4 vCPUs, summing to 18 s.", "Its runs, timed or not, include those on the perfect crystal, and the semilocal search for the defect's structures."]}}